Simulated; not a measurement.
{"formula": "La3GaO6", "space_group": "Cmc2_1", "property": "infrared spectrum", "method": {"name": "r²SCAN, from the harmonic vibrations at Γ and the Born charges", "program": "dft", "known_error": "In our tests of r²SCAN on 200 measured infrared and Raman lines of 41 crystals, half of the frequencies were within 1.6% and nine in ten within 7%, soft ones worst, but no intensity was compared with a measurement."}, "notes": ["By symmetry, the optical modes are 13A2, seen in Raman spectra alone; and 16A1 + 12B1 + 16B2, seen in both Raman and infrared spectra.", "The lines are at their harmonic, transverse frequencies. Stability away from Γ wasn't calculated. Only some are described one by one, mostly the strongest. Intensities are areas, averaged over directions and for a mole of the formula as it's written. A relative one has the largest as 100, and is null where symmetry forbids the line. Brackets give the direction of the field that is absorbed. Only the main shares of the kinetic energy are given. A line with no motion named may still stretch bonds.", "The remaining notes are on the crystal's structure and ground state.", "The gap in r²SCAN is typically 20 to 30% too narrow, by our tests."], "structure": {"cell": {"a": 9.403, "b": 11.829, "c": 5.684}, "sites": [["La", "4a", 0, 0.1053, 0], ["La", "8b", 0.1937, 0.3929, 0.0375], ["Ga", "4a", 0, 0.3085, 0.5751], ["O", "4a", 0, 0.286, 0.2537], ["O", "4a", 0, 0.4547, 0.6992], ["O", "8b", 0.1516, 0.2402, 0.7364], ["O", "8b", 0.159, 0.0114, 0.2719]], "relaxed_in": "r²SCAN", "starting_structure": "a calculated one from the Materials Project"}, "values": {"infrared_active_lines": 44, "strongest_line_cm-1": 286, "its_intensity_km_per_mol": 1195, "total_intensity_km_per_mol": 8187, "highest_polar_longitudinal_frequency_cm-1": 644, "lines": [{"frequency_cm-1": 65, "symmetry": "A2", "relative_intensity": null, "raman_active": true, "kinetic_energy": "La 82%"}, {"frequency_cm-1": 267, "symmetry": "A1 (∥ c)", "relative_intensity": 35, "raman_active": true, "kinetic_energy": "O 89%", "motion": "stretches La–O"}, {"frequency_cm-1": 285, "symmetry": "B1 (∥ a)", "relative_intensity": 63, "raman_active": true, "kinetic_energy": "O 85%", "motion": "stretches La–O"}, {"frequency_cm-1": 286, "symmetry": "B2 (∥ b)", "relative_intensity": 100, "raman_active": true, "kinetic_energy": "O 83%", "motion": "bends GaO₄ groups"}, {"frequency_cm-1": 287, "symmetry": "B1 (∥ a)", "relative_intensity": 35, "raman_active": true, "kinetic_energy": "O 94%", "motion": "stretches La–O"}, {"frequency_cm-1": 295, "symmetry": "A1 (∥ c)", "relative_intensity": 56, "raman_active": true, "kinetic_energy": "O 94%", "motion": "stretches La–O"}, {"frequency_cm-1": 302, "symmetry": "A1 (∥ c)", "relative_intensity": 38, "raman_active": true, "kinetic_energy": "O 83%", "motion": "bends GaO₄ groups"}, {"frequency_cm-1": 302, "symmetry": "B2 (∥ b)", "relative_intensity": 38, "raman_active": true, "kinetic_energy": "O 90%", "motion": "bends GaO₄ groups"}, {"frequency_cm-1": 547, "symmetry": "B1 (∥ a)", "relative_intensity": 35, "raman_active": true, "kinetic_energy": "O 93%", "motion": "stretches Ga–O antisymmetrically"}, {"frequency_cm-1": 641, "symmetry": "B2 (∥ b)", "relative_intensity": 0, "raman_active": true, "kinetic_energy": "O 97%", "motion": "stretches Ga–O"}], "all_absorbing_lines_cm-1": [95, 102, 106, 110, 121, 125, 128, 141, 153, 154, 164, 179, 185, 192, 212, 218, 225, 229, 267, 268, 268, 285, 286, 287, 295, 299, 302, 302, 339, 344, 354, 357, 381, 450, 482, 505, 516, 538, 541, 547, 581, 599, 623, 641], "their_relative_intensities": [1, 0, 2, 0, 0, 0, 0, 34, 6, 25, 29, 1, 0, 4, 5, 3, 0, 1, 35, 15, 1, 63, 100, 35, 56, 27, 38, 38, 9, 7, 34, 0, 10, 0, 1, 0, 0, 34, 4, 35, 31, 1, 1, 0]}, "ground_state": {"method": "r²SCAN", "program": "dft", "energy_above_hull_meV_per_atom": 0, "magnetic_order": "none"}, "notes_on_the_results": {"notes": ["The Born charges, as means over directions and each element's atoms, are 4.06 for La, 2.65 for Ga and −2.47 for O."]}, "run_times": {"this_property": ["r²SCAN DFPT Γ-point phonons, permittivity and Born charges with their ground state (20 atoms, 32 k-points, 128-point k-mesh for the field's response in a reduced basis): 9.5 min on 16 vCPUs (AMD EPYC)."]}}